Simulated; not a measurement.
{"material": "amorphous Ta₆₂Si₃₈ oxide", "family": "optical oxide films and glasses", "design": {"base": "Ta", "second": "Si", "second_percent": 38, "third": null, "third_percent": 0, "fourth": null, "fourth_percent": 0}, "nominal_atomic_percent": {"O": 69.79, "Si": 11.48, "Ta": 18.73}, "method": "One cell of this glass, which learned potentials quenched from the melt and DFT then relaxed. One cell's values scatter about the glass's. Springs kept the hot anions from pairing. So fast a quench leaves more disorder than a real glass has, and the composition may really crystallise or unmix. VASP then calculated the cells in r²SCAN+rVV10 at one k-point, without spin. A cell counts as relaxed if no force is over 0.15 eV/Å. A learned potential proposes how the ions follow a strain or a field, and directions in which it slides are pinned. That can leave one cell's modulus a fifth too high. The moduli are Voigt's averages, an upper bound. Neighbours are counted within 1.32 times the cation's usual distance to its three nearest anions, and their means are over the cations. The mean bond length averages each kind of bond's median. The formation energy is from the elements' crystals and molecules, whose runs had their own cutoff and k-meshes, with no correction. The electrons' responses are plain r²SCAN's. The spectrum is of independent electrons on a finer mesh, with the empty bands raised by HSE06's shift. Tauc's line is fitted where α is 30,000 to 200,000 per cm, and no gap is given where it ends well below the cells' lowest transitions. The index is at 633 nm, from ε∞ in a finite field, with that spectrum's dispersion.", "check_against_measurements": {"summary": "Against measurements on dense films and bulk glasses of oxides and oxynitrides, this method's mean error, and its root-mean-square error in a change, were: density 1% low and 5% (45 cases); Young's modulus 18% low and 21% (29 cases); index 1% high and 3% (34 cases); dielectric constant κ 3% low and 37% (76 cases); Tauc gap 13% low and 23% (31 cases, and 1 with no value). Over amorphous materials of all sorts, they were 1% high and 2% for 50 bond lengths, and 1% high and 13% for 53 coordination numbers. No formation energy or thermal conductivity was compared.", "properties": {"density": {"bar": "met", "least_change_taken_as_resolved": "12%"}, "Young's modulus": {"bar": "missed, with an error in a change of 21% (23% among films), against a bar of 11% and 64% for predicting no change", "least_change_taken_as_resolved": "26%"}, "refractive index": {"bar": "missed, with an error in a change of 4.1% among films, against a bar of 3.5% and 19% for predicting no change", "least_change_taken_as_resolved": "7%"}, "dielectric constant κ": {"bar": "missed, with an error in a change of 37% (45% among films), against a bar of 15% and 90% for predicting no change", "least_change_taken_as_resolved": "57%"}, "Tauc gap": {"bar": "missed, with an error in a change of 23%, against a bar of 9% and 39% for predicting no change", "least_change_taken_as_resolved": "26%"}, "mean bond length": {"bar": "missed, with an error in a change of 2.7% among films, against a bar of 2% and 22% for predicting no change", "least_change_taken_as_resolved": "4%"}, "mean coordination number": {"bar": "missed, with an error in a change of 13% (15% among films), against a bar of 10% and 69% for predicting no change", "least_change_taken_as_resolved": "17%"}}}, "atoms_in_the_cell": {"O": 67, "Si": 11, "Ta": 18}, "density_g_per_cm3": 5.456, "youngs_modulus_gpa": 71.02, "mean_coordination": 4.793, "mean_bond_length_angstrom": 1.833, "formation_energy_ev_per_atom": -3.008, "static_dielectric_constant": 10.755, "refractive_index": 1.853, "tauc_gap_ev": 4.95, "bulk_modulus_gpa": 47.89, "shear_modulus_gpa": 28.344, "electronic_dielectric_constant": 3.323, "hse06_gap_between_levels_at_gamma_ev": 4.882, "failures": [], "structure_from_the_learned_potential": {"cubic_cell_side_angstrom": 11.29, "positions_angstrom": {"O": [[0.382, 3.372, 10.766], [4.698, 7.519, 5.355], [7.527, 1.519, 5.959], [9.645, 7.161, 10.629], [0.809, 8.364, 0.303], [8.626, 3.633, 10.13], [5.373, 9.181, 8.882], [6.559, 3.575, 1.898], [7.769, 8.159, 1.11], [3.141, 8.568, 1.53], [6.864, 10.285, 10.957], [1.265, 3.019, 5.847], [3.904, 10.042, 6.388], [10.518, 7.604, 7.669], [0.158, 6.07, 4.307], [7.987, 6.005, 8.27], [2.694, 11.215, 1.71], [1.819, 6.276, 1.548], [9.982, 4.959, 0.907], [5.412, 8.175, 0.024], [3.818, 4.44, 6.374], [5.716, 1.098, 2.13], [6.282, 5.427, 6.311], [1.416, 3.476, 8.266], [8.043, 8.997, 8.905], [1.037, 0.757, 9.41], [8.125, 0.106, 2.469], [10.444, 2.217, 8.274], [7.793, 3.528, 4.27], [1.144, 10.896, 5.634], [10.01, 1.209, 10.906], [6.138, 3.447, 8.985], [8.067, 5.664, 2.652], [10.289, 10.178, 1.183], [5.595, 0.837, 9.211], [9.296, 2.405, 1.753], [8.859, 3.803, 6.739], [6.251, 11.1, 4.393], [8.371, 0.37, 8.908], [10.456, 0.07, 3.792], [6.011, 9.808, 2.112], [8.728, 6.465, 5.729], [2.932, 7.16, 10.572], [5.498, 5.935, 9.567], [10.043, 2.297, 5.34], [11.121, 5.217, 6.811], [8.567, 10.419, 5.448], [10.26, 7.624, 2.017], [2.614, 2.031, 0.2], [3.446, 1.374, 6.511], [3.235, 9.916, 3.881], [3.987, 7.504, 7.873], [5.747, 5.156, 3.729], [0.977, 9.33, 2.689], [2.728, 1.297, 3.94], [3.033, 5.615, 4.133], [1.393, 3.616, 2.76], [10.786, 8.617, 5.282], [10.565, 9.899, 9.711], [3.929, 2.955, 2.175], [10.445, 10.989, 7.283], [6.848, 7.908, 6.781], [6.443, 10.538, 7.001], [0.444, 1.374, 1.862], [5.274, 2.53, 11.21], [3.607, 2.623, 9.008], [7.486, 5.709, 11.239]], "Si": [[6.527, 9.104, 0.752], [11.169, 8.885, 1.559], [7.2, 11.231, 5.714], [5.143, 2.335, 9.621], [2.188, 7.594, 0.65], [8.463, 2.779, 5.538], [5.344, 2.552, 1.542], [2.544, 9.786, 2.434], [6.558, 11.187, 2.777], [7.454, 6.425, 6.773], [7.11, 4.457, 3.129]], "Ta": [[8.869, 6.575, 1.147], [10.535, 6.788, 5.906], [4.6, 7.503, 9.737], [2.768, 3.032, 6.958], [10.481, 10.462, 5.493], [1.506, 5.371, 3.162], [5.088, 8.724, 6.914], [9.896, 3.228, 0.172], [6.817, 10.66, 9.096], [10.304, 0.462, 9.153], [7.24, 4.888, 9.614], [9.705, 8.333, 9.222], [4.729, 5.689, 5.182], [2.292, 1.789, 2.139], [1.724, 2.366, 9.926], [2.873, 11.219, 5.245], [10.819, 3.318, 6.826], [9.976, 0.573, 2.05]]}}, "structure_relaxed_by_dft": {"cubic_cell_side_angstrom": 11.217, "positions_angstrom": {"O": [[0.438, 3.342, 10.729], [4.712, 7.533, 5.256], [7.413, 1.554, 6.02], [9.596, 7.115, 10.582], [0.79, 8.307, 0.289], [8.597, 3.602, 10.067], [5.329, 9.084, 8.841], [6.557, 3.508, 1.911], [7.71, 8.099, 1.151], [3.114, 8.459, 1.527], [6.778, 10.213, 10.938], [1.272, 3.026, 5.777], [3.819, 9.961, 6.406], [10.465, 7.595, 7.594], [0.172, 6.022, 4.262], [7.984, 6.041, 8.229], [2.706, 11.109, 1.676], [1.794, 6.171, 1.48], [9.97, 4.934, 0.905], [5.363, 8.061, 0.041], [3.805, 4.477, 6.354], [5.6, 1.069, 2.039], [6.257, 5.423, 6.287], [1.374, 3.422, 8.182], [7.98, 8.958, 8.868], [1.027, 0.724, 9.367], [8.02, 0.132, 2.441], [10.354, 2.231, 8.304], [7.78, 3.483, 4.285], [1.118, 10.911, 5.626], [9.919, 1.159, 10.924], [6.161, 3.388, 8.822], [8.058, 5.598, 2.663], [10.154, 10.068, 1.15], [5.494, 0.813, 9.185], [9.232, 2.444, 1.786], [8.827, 3.813, 6.745], [6.142, 11.109, 4.38], [8.281, 0.396, 8.913], [10.378, 0.079, 3.703], [5.917, 9.716, 2.149], [8.696, 6.411, 5.646], [2.876, 7.094, 10.451], [5.455, 5.805, 9.525], [9.974, 2.189, 5.414], [11.065, 5.213, 6.784], [8.478, 10.424, 5.403], [10.206, 7.546, 2.043], [2.693, 1.942, 0.158], [3.497, 1.393, 6.44], [3.205, 9.818, 3.881], [4.018, 7.377, 7.781], [5.734, 5.106, 3.709], [0.956, 9.28, 2.672], [2.739, 1.279, 3.882], [3.029, 5.568, 4.072], [1.354, 3.53, 2.725], [10.684, 8.624, 5.207], [10.509, 9.821, 9.66], [3.89, 2.99, 2.134], [10.339, 10.951, 7.26], [6.864, 7.913, 6.707], [6.361, 10.481, 6.979], [0.444, 1.327, 1.79], [5.279, 2.632, 11.095], [3.596, 2.664, 8.918], [7.453, 5.651, 11.16]], "Si": [[6.448, 9.016, 0.789], [11.078, 8.819, 1.55], [7.103, 11.207, 5.703], [5.132, 2.348, 9.52], [2.156, 7.509, 0.622], [8.417, 2.754, 5.579], [5.303, 2.564, 1.502], [2.53, 9.695, 2.42], [6.454, 11.13, 2.756], [7.444, 6.417, 6.714], [7.1, 4.395, 3.137]], "Ta": [[8.816, 6.522, 1.152], [10.495, 6.78, 5.833], [4.57, 7.393, 9.669], [2.786, 3.036, 6.897], [10.395, 10.47, 5.422], [1.493, 5.292, 3.111], [5.074, 8.671, 6.854], [9.861, 3.205, 0.183], [6.742, 10.579, 9.077], [10.223, 0.454, 9.096], [7.22, 4.847, 9.515], [9.643, 8.267, 9.159], [4.708, 5.689, 5.13], [2.287, 1.76, 2.088], [1.743, 2.328, 9.859], [2.865, 11.156, 5.218], [10.795, 3.319, 6.837], [9.865, 0.579, 1.949]]}}, "run_times": ["melt and quench on the learned potential PET-MAD-S 1.6 (with VASP's single points, to correct its pressure), 6 runs (96 atoms): 4,635 to 9,447 s each on 4 vCPUs (AMD EPYC).", "r²SCAN+rVV10 relaxation in VASP, 6 runs (96 atoms): 277 to 1,015 s each on 16 vCPUs (AMD EPYC, Intel Xeon).", "r²SCAN response to a field in VASP, 4 runs (96 atoms): 1,302 to 2,340 s each on 16 vCPUs (AMD EPYC, Intel Xeon).", "r²SCAN+rVV10 force constants in VASP, 4 runs (96 atoms): 467 to 1,002 s each on 16 vCPUs (AMD EPYC, Intel Xeon).", "r²SCAN+rVV10 elastic constants in VASP, 6 runs (96 atoms): 687 to 1,251 s each on 16 vCPUs (AMD EPYC, Intel Xeon).", "HSE06 levels in VASP, 4 runs (96 atoms): 182 to 342 s each on 16 vCPUs (AMD EPYC, Intel Xeon).", "r²SCAN optical spectrum in VASP, 4 runs (96 atoms): 544 to 1,192 s each on 16 vCPUs (AMD EPYC, Intel Xeon).", "r²SCAN response to a field in VASP (again, by damped steps, as the Born charges had missed their sum rule), 2 runs (96 atoms): 2,467 to 3,139 s each on 16 vCPUs (AMD EPYC, Intel Xeon)."]}